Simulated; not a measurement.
{"formula": "Mn(OH)Br", "space_group": "P6_3mc", "property": "orbital make-up of the electronic states", "method": {"name": "r²SCAN+U+rVV10 (U = 1.7 eV on Mn), with Löwdin's projections of the states", "program": "our DFT code", "known_error": "In our tests on eleven compounds of Cr to Ni, VASP's U, which acts on other orbitals than our DFT code's, gave the d states 1 to 9 points more of the valence edge, in one made the lowest empty state another band's, and moved the d states' centre up by up to 0.4 eV and the anion's p down by up to 0.6 in the five where those were compared, while another choice of orbitals often changes a share by 10 to 60% of itself."}, "notes": ["Our DFT code projects the states on free atoms' orbitals, made orthogonal by Löwdin's method, and our own script averages over energy, so counts and shares are approximate.", "A shell's centre is the mean energy of the middle 80% of its filled states, over all its element's atoms, and its marks are the means around their 10% and 90% points. Its count includes its share of the bonds, so a formally empty shell has one too.", "What a shell has below the lowest energy that is counted, as in the 2s bands of N, O and F, is left out, so its count can be short.", "Energies are from the valence-band top, and states are counted down to −12 eV. A shell may have gaps between its marks, so its centre is a mean and needn't be a level. Weight in a distant band can pull a mark far out, and the centre too.", "The U lowers the filled states of the shell that it acts on and raises the empty ones, so these figures depend on its size.", "The shares of the highest filled and the lowest empty state are means over any states that are degenerate with them. Those within 0.3 eV can differ, since a flatter band nearby can outweigh that state.", "These states are calculated without spin–orbit coupling, which would split Br 4p.", "The remaining notes are on the crystal's structure and ground state.", "In our tests on oxides of divalent Mn or Ni, the gap in r²SCAN with a U was mostly too narrow, by up to 1.8 eV.", "r²SCAN+U+rVV10 can choose the wrong magnetic order, or give one to a crystal that really has none."], "caution": "Some of these results are doubtful; see the notes after them.", "structure": {"cell": {"a": 3.596, "c": 10.462}, "sites": [["Mn", "2b", "1/3", "2/3", 0], ["O", "2a", 0, 0, 0.0676], ["H", "2a", 0, 0, 0.1604], ["Br", "2b", "1/3", "2/3", 0.326]], "relaxed_in": "r²SCAN+U+rVV10 (U = 1.7 eV on Mn)", "starting_structure": "a calculated one from the Alexandria database"}, "values": {"filled_shells": {"Mn 3d": {"electrons_per_atom": 5.2, "centre_eV": -3.03, "lower_mark_eV": -4.9, "upper_mark_eV": -1.1}, "O 2p": {"electrons_per_atom": 5.2, "centre_eV": -4.52, "lower_mark_eV": -7.1, "upper_mark_eV": -1.7}, "H 1s": {"electrons_per_atom": 0.3, "centre_eV": -6.88, "lower_mark_eV": -7.3, "upper_mark_eV": -4.1}, "Br 4p": {"electrons_per_atom": 5.6, "centre_eV": -2.43, "lower_mark_eV": -4.3, "upper_mark_eV": -0.7}}, "shares_within_0.3_eV_of_the_valence_band_top_percent": {"Br 4p": 57, "Mn 3d": 26, "O 2p": 16, "the rest": 1}, "shares_within_0.3_eV_of_the_conduction_band_bottom_percent": {"H 1s": 7, "Br 4p": 4, "O 2p": 1, "Mn 3d": 1, "the rest": 86}, "shares_of_the_highest_filled_state_percent": {"Br 4p": 58, "Mn 3d": 26, "O 2p": 16, "the rest": 1}, "shares_of_the_lowest_empty_state_percent": {"H 1s": 7, "Br 4p": 3, "the rest": 90}}, "ground_state": {"method": "r²SCAN+U+rVV10", "program": "our DFT code", "energy_above_hull_meV_per_atom": 36, "magnetic_order": "antiferromagnetic"}, "notes_on_the_results": {"notes": ["The rest of the states lies in shells that aren't named, such as most elements' outer s, or in no orbital, as between the atoms. At the conduction-band bottom it is so large that the named shells are a poor description. Most metals' empty p shells aren't projected on, so their neighbours' counts and shares take in part of that weight.", "The remaining notes are on the crystal's structure and ground state.", "The crystal lies 36 meV per atom above another structure of this formula, one from our own calculations in space group C2/m.", "In rougher runs, whose k-points may differ, another magnetic order lies only 1.0 meV per Mn above the one that is given, and has a gap in r²SCAN+U+rVV10 that is about 0.3 eV wider."]}, "run_times": {"this_property": ["Our DFT code, r²SCAN+U+rVV10 single point with density of states (8 atoms, 192 k-points, 1,944-point k-mesh for the density of states, spin-polarised): 39 s on 16 vCPUs (Intel Xeon)."]}}